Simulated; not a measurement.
{"formula": "Co2MoAl", "space_group": "P4/mmm", "property": "Bader charges", "method": {"name": "r²SCAN, with Bader's analysis of the density", "program": "our DFT code", "known_error": "In our tests on over 100 crystals, our DFT code's and VASP's mean charges of an element differed by 0.01 e in the median, and by about 0.3 e at most, in perchlorates, where our DFT code's match a calculation with all the electrons."}, "notes": ["A Bader charge is not an oxidation state: in a salt it's usually smaller, and in an alloy it also counts how the atoms share the space.", "Our own script averages the atoms' charges, and gives any maximum of the density on a bond between two like atoms of a non-metal or metalloid to those atoms.", "Electrons between the atoms, as in an electride, count as an atom's unless the density has a maximum there.", "The remaining notes are on the crystal's structure and ground state.", "r²SCAN puts the magnetic metals Cr, Fe and Co too low in energy beside many of their compounds, so one that has been made can seem unstable, most of all where that element is among its competing phases.", "r²SCAN can give a metal moments that are too large, or that the real one lacks, and can choose the wrong order."], "values": {"mean_charges_e": {"Co": -1.17, "Mo": 0.46, "Al": 1.88}, "mean_basin_volumes_Å3": {"Co": 15.0, "Mo": 14.0, "Al": 5.5}}, "structure": {"cell": {"a": 2.754, "c": 6.518}, "sites": [["Co", "2g", 0, 0, 0.2665], ["Mo", "1c", 0.5, 0.5, 0], ["Al", "1d", 0.5, 0.5, 0.5]], "relaxed_in": "r²SCAN", "starting_structure": "a calculated one from the Alexandria database"}, "ground_state": {"method": "r²SCAN", "program": "our DFT code", "energy_above_hull_meV_per_atom": 59, "magnetic_order": "antiferromagnetic"}, "run_times": {"this_property": ["Our DFT code, r²SCAN single point with Bader charges (8 atoms, 972 k-points, spin-polarised): 45 s on 4 vCPUs (AMD EPYC)."]}}